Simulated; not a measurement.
{"formula": "La2FeB10", "space_group": "Pbam", "property": "magnetic ground state among collinear orders", "method": {"name": "r²SCAN", "program": "dft", "known_error": "On metals of V to Ni other than oxides and halides in our tests, it told rightly whether a magnet has a net moment or is an antiferromagnet in 82 of 96, made strong magnets' net moments 14% too large on average, and gave moments to 13 of 22 that have no magnetic order. Its competing phases and elements may have used any of our builds. Put on one zero, their energies agreed within 0.13 meV per atom in nine of ten, but about one magnetic run in fifty ended in another state."}, "notes": ["The moments are spins alone, and a site's is that within a sphere whose radius is about 0.4 of its atom's shortest bond.", "Plain r²SCAN's moments in the antiferromagnetic metals that we tested were about right where the measured ones are large, but 1 to 2 μB too high where those are about 2 μB or less. Plain r²SCAN also gives moments, small or large, to many metals that have no magnetic order."], "caution": "Some of these results are doubtful; see the notes after them.", "structure": {"cell": {"a": 5.694, "b": 11.345, "c": 4.229}, "sites": [["La", "4g", 0.1989, 0.3645, 0], ["Fe", "2b", 0, 0, 0.5], ["B", "4h", 0.0374, 0.1869, 0.5], ["B", "4h", 0.1286, 0.5409, 0.5], ["B", "4h", 0.1545, 0.697, 0.5], ["B", "8i", 0.2023, 0.1127, 0.2033]], "relaxed_in": "r²SCAN", "starting_structure": "a calculated one from the Alexandria database"}, "values": {"magnetic_order": "antiferromagnetic", "kind_of_order_is_decided_in_this_method": true, "net_moment_μB_per_formula_unit": 0.0, "site_moments_μB": {"Fe": [1.2, -1.2]}, "list_of_orders": [{"order": "the ground state's order (spins opposed in none of the Fe–Fe pairs at 4.23 Å, all at 5.69 Å and half at 6.34 Å)", "energy_meV_per_magnetic_atom": -24}, {"order": "spins opposed in all of the Fe–Fe pairs at 4.23 Å, all at 5.69 Å and half at 6.34 Å", "energy_meV_per_magnetic_atom": -10.7}, {"order": "spins opposed in all of the Fe–Fe pairs at 4.23 Å, none at 5.69 Å and all at 6.34 Å", "energy_meV_per_magnetic_atom": -7.4}, {"order": "spins opposed in none of the Fe–Fe pairs at 4.23 Å, none at 5.69 Å and all at 6.34 Å", "energy_meV_per_magnetic_atom": -6.0}, {"order": "parallel spins (0.9 μB on Fe)", "energy_meV_per_magnetic_atom": 0}]}, "ground_state": {"method": "r²SCAN", "program": "dft", "energy_above_hull_meV_per_atom": 0}, "notes_on_the_results": {"notes": ["By their coarse meshes of k-points, the list's energies can be several meV off.", "Spins are parallel out to 4.23 Å, and opposed in all of the Fe–Fe pairs at 5.69 Å and in half at 6.35 Å. The spins form (100) layers 2.8 Å apart, two up and two down.", "This is the lowest state found from 14 collinear starts. The list's distances and energies, per Fe, are from rougher runs with fewer k-points, on the structure relaxed from parallel spins. With the two compared states relaxed and with the full k-points, this state lies 28 meV per Fe below parallel spins. The list leaves out further states, from −4.4 up."]}}